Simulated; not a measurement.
{"formula": "K6O(PO4)Cl", "space_group": "F-43m", "property": "effective masses", "method": {"name": "r²SCAN without spin–orbit coupling or phonons, as the bare bands' conductivity masses, averaged over each edge's carriers at 300 K", "program": "The DFT code and BoltzTraP2 26.3.1", "known_error": "We have no test on bands as narrow as its holes', whose masses depend strongly on the functional, and whose real carriers often hop as small polarons, while in our tests the electrons' masses of 12 semiconductors were 8% off HSE06's."}, "notes": ["The distance to the next band is the least at one k-point, among the states within 0.1 eV of the edge.", "Values are capped at 50 mₑ. A heavier mass is only rough, and the interpolation's noise can make it far too light.", "The remaining notes are on the crystal's structure and ground state.", "The gap in r²SCAN is typically 20 to 30% too narrow, by our tests."], "values": {"electron_mass_mₑ": 0.54, "electron_density_of_states_mass_mₑ": 0.53, "effective_density_of_conduction_states_at_300_K_per_cm3": 9.7e+18, "conduction_bottom_at": "Γ", "distance_to_the_next_conduction_band_eV": 1.84, "hole_mass_mₑ": "over 50", "hole_density_of_states_mass_mₑ": "over 50", "valence_top_at": "L", "distance_to_the_next_valence_band_eV": 0.0}, "structure": {"cell": {"a": 10.489}, "sites": [["K", "24f", 0.2395, 0, 0], ["P", "4c", 0.25, 0.25, 0.25], ["O", "4a", 0, 0, 0], ["O", "16e", 0.3356, 0.3356, 0.3356], ["Cl", "4d", 0.75, 0.75, 0.75]], "relaxed_in": "r²SCAN", "starting_structure": "a calculated one, made by putting other elements into a structure from the Materials Project or the Crystallography Open Database and relaxing it with the learned potential PET-OMat"}, "ground_state": {"method": "r²SCAN", "program": "dft", "energy_above_hull_meV_per_atom": 66, "magnetic_order": "none"}, "notes_on_the_results": {"notes": ["Holes, whose edge lies at L: 64 mₑ in all directions. Their density-of-states mass, with all bands and valleys, is 52 mₑ. Two bands meet at the edge, to within 5 meV."]}, "run_times": {"this_property": ["r²SCAN single point with band energies, 3 runs (13 atoms, 3×3×3 k-mesh): from 7 s (bands at 24 k-points) to 21 s (bands at 16 k-points) on 4 vCPUs, summing to 40 s.", "r²SCAN single point with band energies, 3 runs (13 atoms, 3×3×3 k-mesh): from 16 s (bands at 67 k-points) to 33 s (bands at 320 k-points) on 16 vCPUs (Intel Xeon), summing to 80 s.", "BoltzTraP2, band interpolation and Boltzmann transport (13 atoms, 4 bands, 67 irreducible k-points): 3 s on 4 vCPUs (Intel Xeon).", "Together these used 24 vCPU-minutes."]}}